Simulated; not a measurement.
{"formula": "Rb2NbI5Cl", "space_group": "I4mm", "property": "a calculation that gave no result", "of": {"calculation": "magnetocrystalline anisotropy", "settings": {"functional": "r2SCAN", "self-consistent": false}}, "method": {"name": "magnetocrystalline anisotropy, for the crystal as relaxed in r²SCAN+rVV10", "program": "dft"}, "notes": ["The remaining notes are on the crystal's structure and ground state.", "Without a U, the gap in r²SCAN+rVV10 of a compound with moments on an open d shell can be several times too narrow.", "r²SCAN+rVV10 can choose the wrong magnetic order, or give one to a crystal that really has none."], "structure": {"cell": {"a": 8.385, "c": 9.982}, "sites": [["Rb", "4b", 0, 0.5, 0], ["Nb", "2a", 0, 0, 0.2447], ["I", "2a", 0, 0, 0.5187], ["I", "8c", 0.2397, 0.2397, 0.2501], ["Cl", "2a", 0, 0, 0.0092]], "relaxed_in": "r²SCAN+rVV10", "starting_structure": "a calculated one from the Alexandria database"}, "ground_state": {"method": "r²SCAN+rVV10", "program": "dft", "energy_above_hull_meV_per_atom": 7, "magnetic_order": "antiferromagnetic"}, "notes_on_the_results": {"notes": ["The anisotropy is not settled, since the spins' response to spin–orbit coupling could not be solved in second variation. Self-consistent runs, which don't need that response, weren't made."]}, "run_times": {"this_calculation": ["r²SCAN single point with force-theorem magnetic anisotropy, stopped by an error (18 atoms, 32 k-points, spin-polarised): 6.0 min on 16 vCPUs (Intel Xeon).", "r²SCAN single point (18 atoms, 32 k-points, spin-polarised): 59 s on 16 vCPUs (Intel Xeon).", "pymatgen, Ewald sums of magnetic dipoles: 1 s on 4 vCPUs (AMD EPYC).", "Together these used 1.9 vCPU-hours."]}}